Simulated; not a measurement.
{"formula": "Cr2CoIr5", "space_group": "Amm2", "property": "orbital make-up of the electronic states", "method": {"name": "r²SCAN, with Löwdin's projections of the states", "program": "our DFT code", "known_error": "In our tests on 61 crystals, our DFT code and VASP agreed within 0.05 eV on a centre and 1 point on a share nine times in ten, but another choice of orbitals often changes a share by 10 to 60% of itself, and typically moves a centre by 0.1 eV, or by 0.3 for an early metal's d and 0.7 for a metal's p."}, "notes": ["Our DFT code projects the states on free atoms' orbitals, made orthogonal by Löwdin's method, and our own script averages over energy, so counts and shares are approximate.", "A shell's centre is the mean energy of the middle 80% of its filled states, over all its element's atoms, and its marks are the means around their 10% and 90% points. Its count includes its share of the bonds, so a formally empty shell has one too.", "Energies are from the Fermi level, and states are counted down to −12 eV, or −17 for Cr 3d. A shell may have gaps between its marks, so its centre is a mean and needn't be a level. Weight in a distant band can pull a mark far out, and the centre too.", "Densities of states are of both spins, and are converged to about 5%, except beside narrow peaks and in dips. Those at the Fermi level are averaged over about 0.1 eV, so beside a steep edge they take in its tail.", "The rest of the states lies in shells that aren't named, such as most elements' outer s, or in no orbital, as between the atoms. Most metals' empty p shells aren't projected on, so their neighbours' counts and shares take in part of that weight.", "These states are calculated without spin–orbit coupling, which would split Ir 5d.", "The remaining notes are on the crystal's structure and ground state.", "r²SCAN puts the magnetic metals Cr, Fe and Co too low in energy beside many of their compounds, so one that has been made can seem unstable, most of all where that element is among its competing phases.", "r²SCAN can give a metal moments that are too large, or that the real one lacks, and can choose the wrong order."], "values": {"filled_shells": {"Cr 3d": {"electrons_per_atom": 5.0, "centre_eV": -2.55, "lower_mark_eV": -5.8, "upper_mark_eV": -0.6}, "Co 3d": {"electrons_per_atom": 7.6, "centre_eV": -2.91, "lower_mark_eV": -5.1, "upper_mark_eV": -0.8}, "Ir 5d": {"electrons_per_atom": 7.9, "centre_eV": -3.91, "lower_mark_eV": -6.5, "upper_mark_eV": -1.2}}, "states_at_the_fermi_level_per_eV_per_atom": 0.76, "mean_states_per_eV_per_atom_in_ranges_from_the_fermi_level": {"−1.5 to 0 eV": 0.91, "−0.3 to 0 eV": 0.76, "0 to 0.3 eV": 0.77, "0 to 1.5 eV": 1.02}, "shares_at_the_fermi_level_percent": {"Ir 5d": 45, "Cr 3d": 29, "Co 3d": 16, "the rest": 10}, "states_at_the_fermi_level_per_eV_per_atom_of_its_element": {"Cr 3d": 0.88, "Co 3d": 0.98, "Ir 5d": 0.56}}, "structure": {"cell": {"a": 4.281, "b": 5.412, "c": 9.265}, "sites": [["Cr", "2a", 0, 0, 0], ["Cr", "2b", 0.5, 0, 0.3311], ["Co", "2a", 0, 0, 0.4985], ["Ir", "2b", 0.5, 0, 0.8321], ["Ir", "4d", 0, 0.2487, 0.2513], ["Ir", "4e", 0.5, 0.2467, 0.5783]], "relaxed_in": "r²SCAN", "starting_structure": "a calculated one from the Open Quantum Materials Database"}, "ground_state": {"method": "r²SCAN", "program": "our DFT code", "energy_above_hull_meV_per_atom": 56, "magnetic_order": "ferrimagnetic"}, "notes_on_the_results": {"notes": ["Within 1.5 eV of the Fermi level the density of states, per eV and atom and averaged over about 0.1 eV, is highest (1.34) at +0.85 eV. Within 1.5 eV of the Fermi level it is lowest (0.69) at −0.25 eV."]}, "run_times": {"this_property": ["Our DFT code, r²SCAN single point with density of states (8 atoms, 8×8×8 k-mesh, 2,940-point k-mesh for the density of states, spin-polarised): 2.1 min on 16 vCPUs (AMD EPYC)."]}}